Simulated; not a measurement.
{"formula": "Cd4Te3S", "space_group": "Pmm2", "property": "lattice thermal conductivity", "of": {"temperature_K": 600}, "method": {"name": "the phonons' Boltzmann equation with three-phonon, four-phonon and isotope scattering, and wave-like tunnelling between branches, on forces from r²SCAN+rVV10", "program": "The DFT code, phono3py 4.13 and FourPhonon 1.3, with our own scripts for the force constants", "known_error": "In our tests near 300 K, some in PBEsol, crystals that were too anharmonic for this method or had imaginary modes came out at 0.3 to 4 times the measured value."}, "notes": ["Te and S are ordered here on sites with like surroundings, over which a real sample may mix them at random. The conductivity is the ordered model's. Scattering by disorder is left out, so the disordered alloy's may be several times lower, above all where it mixes unlike masses.", "An element's sites are numbered in the order in which the structure lists them.", "Wavevectors q are in the reciprocal axes of the conventional cell.", "The values leave out spin–orbit coupling.", "The remaining notes are on the crystal's structure and ground state.", "Without spin–orbit coupling, a narrow gap in r²SCAN+rVV10 of a compound of Sb, Te, Hg or Tl can be too wide as well as too narrow.", "With spin–orbit coupling a gap in r²SCAN+rVV10 is usually too narrow, so it needn't be nearer the real one than the gap without."], "caution": "Some of these results are doubtful; see the notes after them.", "structure": {"cell": {"a": 4.493, "b": 9.017, "c": 6.305}, "sites": [["Cd", "1a", 0, 0, 0], ["Cd", "1b", 0, 0.5, 0.0561], ["Cd", "2h", 0.5, 0.2697, 0.4989], ["Te", "1c", 0.5, 0, 0.2673], ["Te", "2g", 0, 0.2628, 0.7653], ["S", "1d", 0.5, 0.5, 0.2623]], "relaxed_in": "r²SCAN+rVV10", "starting_structure": "a calculated one, made by putting other elements into a structure from the Materials Project or the Crystallography Open Database and relaxing it with the learned potential PET-OMat"}, "values": {"conductivity_W_per_m_K": null}, "ground_state": {"method": "r²SCAN+rVV10", "program": "dft", "energy_above_hull_meV_per_atom": 21, "magnetic_order": "none"}, "notes_on_the_results": {"notes": ["The conductivity isn't settled, since in displacements as large as thermal motion's at 600 K the cubic forces are 33.6% of the harmonic ones, and we trust force constants of the lattice at rest only up to 30%. Its phonons' widths are on average 6.7% of their frequencies. The fitted force constants give no imaginary phonon.", "The solution itself came to 1.30 W/(m K), as a mean over directions. That and the figures below may be far off, and count as no values. In our tests, crystals that were too anharmonic mostly came out at 0.4 to 0.9 times their measured conductivities, but CuI at 4 times. The force constants were fitted to the forces in 178 randomly displaced supercells, with Born charges found by perturbation theory with r²SCAN.", "By direction, the solution came to 1.43 W/(m K) along a, 1.25 along b and 1.23 along c.", "The heat capacity is 1.29 MJ/(m³ K). In displacements as large as classical thermal motion's, the cubic forces are 34% of the harmonic ones. The strongest bonds set that figure, which says little of a loosely held atom. Over all the modes, most of which carry little heat, the phonons' widths are on average 6.7% of their frequencies, and would be 3.7% without four-phonon scattering. Four-phonon collisions make 41% of the scattering of those that carry the heat.", "Half of the heat is carried by phonons below 22 cm⁻¹, and nine tenths below 66, in a spectrum that reaches 274 and whose widest gap runs from 169 to 230. Half is carried by free paths of over 42 nm, in modes that hold 0.62% of the heat capacity. Half is carried by phonons that are faster than 1.6 km/s, and half by those that live longer than 25 ps. These medians follow whichever modes still carry the heat, so more scattering can raise them.", "By frequency, in steps of 10 cm⁻¹ from zero, the shares of the heat are 12, 33, 27, 8, 5, 4, 2, 2 and 2%, with 5% above 90. By branch, counted from the lowest at each wavevector, the first 6 carry 27, 29, 19, 2, 3 and 2%, and the other 18 together 18%.", "These are the 8 modes with the largest shares of the heat on this mesh of 1,309 wavevectors, each with its number of equivalent wavevectors, its frequency, speed and lifetime, and their joint share: branch 3 at q = (1/17, 0, 0), ×2, 15 cm⁻¹, 3.4 km/s, 81 ps, 3.2%; branch 3 at q = (1/17, 1/7, 0), ×4, 22 cm⁻¹, 3.1 km/s, 44 ps, 3.0%; branch 3 at q = (0, 1/7, 0), ×2, 18 cm⁻¹, 3.4 km/s, 52 ps, 2.6%; branch 1 at q = (0, 0, 1/11), ×2, 9 cm⁻¹, 1.8 km/s, 190 ps, 2.2%; branch 2 at q = (1/17, 1/7, 1/11), ×8, 16 cm⁻¹, 2.0 km/s, 48 ps, 2.2%; branch 2 at q = (1/17, 0, 0), ×2, 9 cm⁻¹, 2.0 km/s, 160 ps, 2.2%; branch 3 at q = (0, 0, 1/11), ×2, 15 cm⁻¹, 3.1 km/s, 53 ps, 2.0%; branch 2 at q = (0, 0, 1/11), ×2, 9 cm⁻¹, 1.8 km/s, 160 ps, 1.9%. The modes nearest Γ also stand for the longer waves that the mesh misses, so their shares, and those of the lowest frequencies, depend on the mesh. The four-phonon rates are sampled at random, so the lifetime and share of a mode that is scattered mostly that way can be far off.", "It would be 89% higher without four-phonon scattering, the same with one isotope of each element, and 1% lower by relaxation times, which treat every collision as resisting the flow. The rise without four-phonon scattering is more than those collisions' share suggests, partly since it rests on modes with little other scattering, which are sampled coarsely. Tunnelling between modes gives 9% of it, or 0.12 W/(m K), which is left out of the shares of the heat above. Our own correction for the longest sound waves, which phono3py's mesh samples poorly, gives 12% of the conductivity. In grains of 100 nm, whose walls scatter every phonon, it is 0.89 W/(m K), or 68% as much. Of the heat in those grains, tunnelling aside, half is carried below 27 cm⁻¹ and nine tenths below 82, and the lowest three branches carry 63%. With the bulk crystal's tunnelling, the conductivity within such a grain is 0.99 W/(m K) along a, 0.88 along b and 0.80 along c. Tunnelling isn't calculated again for the mean values without four-phonon scattering, with one isotope of each element and in grains, but is held at 0.12 W/(m K).", "By the fitted force constants, the lowest optical mode at Γ is 31 cm⁻¹, moving the atoms mostly along a, with 58% of its kinetic energy on Cd (40% on Cd1 and 16% on Cd3) and 42% on Te (31% on Te1 and 11% on Te2); and the lowest mode of the waves that double the cell, at q = (0, 1/2, 0), is 19 cm⁻¹, moving the atoms mostly along a, with 51% of its kinetic energy on Te (27% on Te1 and 24% on Te2) and 49% on Cd (27% on Cd1 and 22% on Cd3). Under 40 cm⁻¹ the fit can be off by tens of cm⁻¹, and can hide a weak instability.", "At 600 K its phonons are strongly damped. Heat then also shifts their frequencies, which is left out, and can change the value by a third or more.", "A separate calculation of its harmonic spectrum, by frozen waves, found no imaginary mode at its own wavevectors.", "The remaining notes are on the crystal's structure and ground state.", "Another structure of this formula, one from Alexandria in space group Pmn2_1, lies 7 meV per atom below the crystal."]}, "run_times": {"this_property": ["Drawing of randomly displaced supercells: 1 s on 4 vCPUs (Intel Xeon).", "r²SCAN+rVV10 single point, 176 runs: from 9 s (32 atoms, 6 k-points) to 32 s (32 atoms, 8 k-points) on 16 vCPUs, summing to 46 min.", "r²SCAN+rVV10 single point, 6 runs (24 atoms, 8 k-points): 26 to 70 s each on 4 vCPUs, summing to 5.4 min.", "r²SCAN DFPT permittivity and Born charges with their ground state (8 atoms, 96 k-points, 350-point k-mesh for the density and further k-points of its own for the field's response): 3.5 min on 4 vCPUs (AMD EPYC 9R45).", "phono3py and FourPhonon, phonon Boltzmann transport with three-phonon scattering and randomly sampled four-phonon processes, after a fit of force constants to given forces (8 atoms, 1,309 three-phonon q-points): 3.2 min on 16 vCPUs (Intel Xeon).", "Together these used 14 vCPU-hours."]}}